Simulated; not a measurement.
{"formula": "Ac2H2TeS", "space_group": "P-3m1", "property": "Bader charges", "method": {"name": "r²SCAN, with Bader's analysis of the density", "program": "our DFT code", "known_error": "In our tests on over 100 crystals, our DFT code's and VASP's mean charges of an element differed by 0.01 e in the median, and by about 0.3 e at most, in perchlorates, where our DFT code's match a calculation with all the electrons."}, "notes": ["A Bader charge is not an oxidation state: in a salt it's usually smaller, and in an alloy it also counts how the atoms share the space.", "Our own script averages the atoms' charges, and gives any maximum of the density on a bond between two like atoms of a non-metal or metalloid to those atoms.", "The values leave out spin–orbit coupling.", "The remaining notes are on the crystal's structure and ground state.", "The gap in r²SCAN is typically 20 to 30% too narrow, by our tests.", "With spin–orbit coupling a gap in r²SCAN is usually too narrow, so it needn't be nearer the real one than the gap without."], "values": {"mean_charges_e": {"Ac": 1.99, "H": -0.67, "Te": -1.24, "S": -1.4}, "mean_basin_volumes_Å3": {"Ac": 24.2, "H": 9.8, "Te": 40.4, "S": 28.9}}, "structure": {"cell": {"a": 4.331, "c": 8.443}, "sites": [["Ac", "2d", "1/3", "2/3", 0.2737], ["H", "2d", "1/3", "2/3", 0.726], ["Te", "1a", 0, 0, 0], ["S", "1b", 0, 0, 0.5]], "relaxed_in": "r²SCAN", "starting_structure": "a calculated one from the Alexandria database"}, "ground_state": {"method": "r²SCAN", "program": "our DFT code", "energy_above_hull_meV_per_atom": 7, "magnetic_order": "none"}, "run_times": {"this_property": ["Our DFT code, r²SCAN single point with Bader charges (6 atoms, 375 k-points): 13 s on 4 vCPUs (Intel Xeon)."]}}